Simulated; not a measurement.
{"material": "Zn on AlN(0001)", "family": "contacts to nitride semiconductors", "design": {"semiconductor": "AlN", "face": "(0001)", "contact": "Zn"}, "name": "Zn on AlN(0001)", "semiconductor": "AlN", "semiconductor_face": "(0001)", "contact": "Zn", "contact_structure": "hcp", "contact_space_group": "P6_3/mmc", "spin": "none, so any magnetic order is left out", "terminating_element": null, "segregated_element": null, "method": "Periodic cells of alternating semiconductor and contact, each with two interfaces and its own orientation of the contact, which takes the strain. The learned potential PET-MAD chose each cell's endings and arrangement. Our DFT code then relaxed all but the semiconductor's middle in r²SCAN (PAW, 480 eV). A barrier joins r²SCAN's Fermi level to the bulk's HSE06 band edges through the electrostatic potential in that middle, with spin–orbit coupling in the valence edge. It is the named face's, and the interface energy is the mean of that face's and the opposite one's. The interface energy is against the bulk semiconductor and the strained contact, whose strain energy is the learned potential's, at the chemical potentials given, which are in the middle of any range that is left free, and against the pure element for any added atoms. That with no reservoir has each cell at the potentials that favour it least, of those that the two crystals allow. A relaxation has settled once its forces are under 0.12 eV/Å and the next step promises under 0.03 eV, or once they are under 0.35 eV/Å and two steps have gained under 0.03 eV.", "check_against_measurements": {"summary": "This method failed its comparison with measurements on such contacts. Against published electron barriers of 13 contacts on GaN and AlN, it was 1.16 eV off (root mean square), though studies of n-type and p-type layers differ by more than that among themselves. Within one study, the difference between two contacts was 1.00 eV off, which is worse than the 0.42 eV of predicting none. AlGaN₂, BN, most compounds and interface energies are unchecked. That comparison came before the search was made to favour stoichiometric faces, and a rerun of most of its cases was still worse than predicting none. The calculated gaps of GaN and AlN are 3.15 and 5.61 eV, against a measured 3.43 (Liu et al., MRS Proceedings) and 6.02 (Physical Review B 82, 075208, 2010). So these values are this method's, and aren't known to be a real contact's.", "properties": {}}, "notes": ["on this polar face the barrier is rough, as the potential's slope in the semiconductor's middle is followed in a straight line to the face", "every interface is clean and at 0 K; the search lets the outer 3 to 4 Å of each crystal mix, which for a reactive metal can take up most or all of the contact, as that may be only 11 Å thick", "the search is short and can miss the lowest arrangement, and the barriers have no image lowering or band bending", "the k-mesh is shifted to leave out the zone's centre, so states at a band's very edge aren't sampled; a negative barrier means that the Fermi level lies in the band, and its size is rough", "VASP supplied the band edges' small steps from the k-mesh to the true extrema, and the spin–orbit shift", "in choosing the cells, any more or less N than a stoichiometric face has was priced at whichever end of the semiconductor's range of chemical potentials favours it least", "the search could add or remove outer atoms, so the element that meets the contact needn't be the one that usually ends this face"], "caution": "Some of these results are doubtful; see the notes after them.", "electron_barrier_eV": 2.12, "hole_barrier_eV": 3.48, "hse06_band_gap_eV": 5.61, "interface_energy_J_per_m2": 1.67, "interface_energy_with_no_reservoir_J_per_m2": 1.67, "values_are": "means over the cells", "cells_without_a_result": 0, "barrier_standard_error_eV": 0.16, "barrier_standard_error_is": "from the 0.27 eV by which such a contact's cells usually scatter", "chemical_potentials_against_the_elements_eV": {"Al": -1.63, "N": -1.63, "Zn": 0.0}, "cells": [{"contact_face": "(0001)", "contact_strains_percent": [4.2, 4.2], "area_angstrom2": 58.5, "formula": "Al63N63Zn51", "electron_barrier_eV": 2.21, "hole_barrier_eV": 3.4, "interface_energy_J_per_m2": 1.58, "rough_electron_barrier_at_the_opposite_face_eV": 3.23, "k_mesh": [4, 4, 1], "largest_force_eV_per_angstrom": 0.021, "relaxation_settled": true, "thickest_mixed_layer_angstrom": 0.0, "contact_atoms": 51, "contact_atoms_over_3.6_angstrom_from_the_semiconductors": 35, "structure_from_the_learned_potential": {"lattice_angstrom": [[-1.553, 8.069, 0.0], [-6.212, -5.38, 0.0], [-1.945, 2.954, 35.475]], "species": ["Zn", "Zn", "Zn", "Zn", "Zn", "Zn", "Zn", "Zn", "Zn", "Zn", "Zn", "Zn", "Zn", "Zn", "Zn", "N", "N", "N", "N", "N", "N", "N", "Al", "Al", "Al", "Al", "Al", "Al", "Al", "N", "N", "N", "N", "N", "N", "N", "Al", "Al", "Al", "Al", "Al", "Al", "Al", "N", "N", "N", "N", "N", "N", "N", "Al", "Al", "Al", "Al", "Al", "Al", "Al", "N", "N", "N", "N", "N", "N", "N", "Al", "Al", "Al", "Al", "Al", "Al", "Al", "N", "N", "N", "N", "N", "N", "N", "Al", "Al", "Al", "Al", "Al", "Al", "Al", "N", "N", "N", "N", "N", "N", "N", "Al", "Al", "Al", "Al", "Al", "Al", "Al", "N", "N", "N", "N", "N", "N", "N", "Al", "Al", "Al", "Al", "Al", "Al", "Al", "N", "N", "N", "N", "N", "N", "N", "Al", "Al", "Al", "Al", "Al", "Al", "Al", "N", "N", "N", "N", "N", "N", "N", "Al", "Al", "Al", "Al", "Al", "Al", "Al", "Zn", "Zn", "Zn", "Zn", "Zn", "Zn", "Zn", "Zn", "Zn", "Zn", "Zn", "Zn", "Zn", "Zn", "Zn", "Zn", "Zn", "Zn", "Zn", "Zn", "Zn", "Zn", "Zn", "Zn", "Zn", "Zn", "Zn", "Zn", "Zn", "Zn", "Zn", "Zn", "Zn", "Zn", "Zn", "Zn"], "cartesian_positions_angstrom": [[-5.948, 2.55, -14.135], [-2.381, -0.925, -14.121], [-1.396, 3.874, -14.084], [-1.599, 6.333, -14.124], [-4.349, 4.503, -14.045], [-3.196, 1.753, -14.037], [-4.905, -0.93, -14.003], [-6.16, -3.546, -14.018], [-4.514, -2.736, -12.214], [-7.79, 2.686, -12.238], [-6.305, 0.048, -12.217], [-3.026, 5.428, -12.196], [-4.496, 2.748, -12.139], [-1.594, 2.395, -12.137], [-3.364, 0.126, -12.137], [-4.647, -2.697, -10.258], [-6.222, 0.001, -10.26], [-7.768, 2.686, -10.271], [-3.096, 5.383, -10.25], [-4.647, 2.696, -10.215], [-1.553, 2.667, -10.222], [-3.128, 0.002, -10.219], [-6.197, -3.597, -9.667], [-4.649, 4.492, -9.652], [-4.676, -0.906, -9.662], [-1.552, 4.473, -9.67], [-1.557, -0.892, -9.674], [-6.216, 1.794, -9.673], [-3.108, 1.788, -9.621], [-6.206, -3.591, -7.775], [-4.656, 4.487, -7.766], [-4.666, -0.902, -7.772], [-1.552, 4.479, -7.777], [-1.553, -0.896, -7.78], [-6.213, 1.792, -7.78], [-3.106, 1.791, -7.747], [-3.102, 5.381, -7.171], [-6.215, -0.0, -7.172], [-6.213, -5.382, -7.173], [-4.659, -2.692, -7.167], [-3.109, -0.007, -7.169], [-1.548, 2.688, -7.168], [-4.663, 2.691, -7.166], [-4.659, -2.691, -5.274], [-6.213, 0.0, -5.277], [-3.106, -0.005, -5.274], [-4.661, 2.689, -5.273], [-0.002, -0.002, -5.278], [-1.55, 2.689, -5.273], [-3.103, 5.379, -5.276], [-6.211, -3.589, -4.678], [-1.552, 4.482, -4.678], [-4.66, -0.897, -4.678], [-6.213, 1.793, -4.678], [-1.553, -0.898, -4.678], [-3.106, 1.791, -4.681], [-4.658, 4.482, -4.678], [-6.212, -3.586, -2.781], [-1.553, 4.483, -2.781], [-4.659, -0.897, -2.781], [-6.212, 1.793, -2.781], [-1.553, -0.897, -2.781], [-3.106, 1.793, -2.781], [-4.659, 4.483, -2.781], [-4.659, -2.69, -2.193], [-6.212, 0.0, -2.193], [-3.106, 0.0, -2.193], [-4.659, 2.69, -2.193], [0.0, 0.0, -2.193], [-1.553, 2.69, -2.193], [-3.106, 5.38, -2.193], [-4.659, -2.69, -0.294], [-6.212, 0.0, -0.294], [-3.106, 0.0, -0.294], [-4.659, 2.69, -0.294], [0.0, 0.0, -0.294], [-1.553, 2.69, -0.294], [-3.106, 5.38, -0.294], [-6.212, -3.586, 0.294], [-1.553, 4.483, 0.294], [-4.659, -0.897, 0.294], [-6.212, 1.793, 0.294], [-1.553, -0.897, 0.294], [-3.106, 1.793, 0.294], [-4.659, 4.483, 0.294], [-6.212, -3.586, 2.193], [-1.553, 4.483, 2.193], [-4.659, -0.897, 2.193], [-6.212, 1.793, 2.193], [-1.553, -0.897, 2.193], [-3.106, 1.793, 2.193], [-4.659, 4.483, 2.193], [-4.659, -2.69, 2.781], [-6.212, 0.0, 2.781], [-3.106, 0.0, 2.781], [-4.659, 2.69, 2.781], [0.0, 0.0, 2.781], [-1.553, 2.69, 2.781], [-3.106, 5.38, 2.781], [-4.659, -2.69, 4.691], [-6.212, 0.001, 4.691], [-3.107, 0.0, 4.691], [-4.66, 2.689, 4.69], [0.0, -0.0, 4.691], [-1.553, 2.69, 4.691], [-3.106, 5.38, 4.691], [-6.211, -3.587, 5.26], [-1.553, 4.484, 5.26], [-4.66, -0.897, 5.261], [-6.212, 1.793, 5.263], [-1.554, -0.896, 5.261], [-3.107, 1.794, 5.259], [-4.659, 4.482, 5.26], [-3.108, 1.794, 7.176], [-6.21, -3.587, 7.177], [-1.552, 4.486, 7.177], [-4.656, 4.484, 7.178], [-1.554, -0.892, 7.18], [-4.662, -0.898, 7.18], [-6.211, 1.793, 7.186], [-1.553, 2.69, 7.729], [-3.105, 5.384, 7.736], [-3.11, 0.002, 7.737], [-4.656, -2.692, 7.737], [-4.656, 2.692, 7.738], [-0.002, 0.002, 7.738], [-6.213, -0.002, 7.74], [-1.553, 2.689, 9.643], [-3.101, 5.391, 9.656], [-3.119, 0.003, 9.657], [-4.653, -2.699, 9.658], [-4.658, 2.692, 9.67], [-1.555, 8.069, 9.671], [-6.214, -0.002, 9.675], [-1.56, 4.474, 10.246], [-6.211, 1.793, 10.241], [-6.217, -3.583, 10.247], [-4.665, -0.912, 10.251], [-3.1, 1.797, 10.249], [-1.566, -0.881, 10.249], [-4.641, 4.487, 10.253], [-2.608, 3.877, 12.7], [-7.133, 2.98, 12.692], [-6.856, 0.296, 12.703], [-4.683, 1.897, 12.7], [-2.121, 1.129, 12.71], [-6.18, -2.483, 12.718], [-3.157, 6.652, 12.848], [-5.068, 4.712, 12.863], [-4.238, -0.749, 12.861], [-3.149, 2.391, 14.918], [-0.991, 4.092, 14.92], [-0.582, 1.396, 14.917], [-5.211, 0.544, 14.972], [-1.542, 6.834, 14.975], [-5.705, 3.216, 14.971], [-3.555, 5.061, 14.981], [-2.658, -0.327, 14.98], [-4.672, -2.233, 14.986], [-2.103, 1.145, 17.072], [-4.166, -0.672, 17.119], [-3.13, 6.509, 17.141], [-6.213, -2.478, 17.102], [-5.167, 4.71, 17.15], [-2.585, 3.832, 17.093], [-7.272, 2.933, 17.12], [-4.685, 2.05, 17.121], [-6.734, 0.235, 17.117], [-3.038, 2.38, 19.204], [-5.259, 0.588, 19.263], [-2.692, -0.281, 19.243], [-1.012, 4.115, 19.198], [-4.663, -2.162, 19.316], [-3.598, 4.988, 19.352], [-0.492, 1.363, 19.244], [-5.709, 3.194, 19.351], [-1.623, 6.764, 19.255]]}, "structure_relaxed_in_r2scan": {"lattice_angstrom": [[-1.553, 8.069, 0.0], [-6.212, -5.38, 0.0], [-1.89, 2.976, 35.424]], "species": ["Zn", "Zn", "Zn", "Zn", "Zn", "Zn", "Zn", "Zn", "Zn", "Zn", "Zn", "Zn", "Zn", "Zn", "Zn", "N", "N", "N", "N", "N", "N", "N", "Al", "Al", "Al", "Al", "Al", "Al", "Al", "N", "N", "N", "N", "N", "N", "N", "Al", "Al", "Al", "Al", "Al", "Al", "Al", "N", "N", "N", "N", "N", "N", "N", "Al", "Al", "Al", "Al", "Al", "Al", "Al", "N", "N", "N", "N", "N", "N", "N", "Al", "Al", "Al", "Al", "Al", "Al", "Al", "N", "N", "N", "N", "N", "N", "N", "Al", "Al", "Al", "Al", "Al", "Al", "Al", "N", "N", "N", "N", "N", "N", "N", "Al", "Al", "Al", "Al", "Al", "Al", "Al", "N", "N", "N", "N", "N", "N", "N", "Al", "Al", "Al", "Al", "Al", "Al", "Al", "N", "N", "N", "N", "N", "N", "N", "Al", "Al", "Al", "Al", "Al", "Al", "Al", "N", "N", "N", "N", "N", "N", "N", "Al", "Al", "Al", "Al", "Al", "Al", "Al", "Zn", "Zn", "Zn", "Zn", "Zn", "Zn", "Zn", "Zn", "Zn", "Zn", "Zn", "Zn", "Zn", "Zn", "Zn", "Zn", "Zn", "Zn", "Zn", "Zn", "Zn", "Zn", "Zn", "Zn", "Zn", "Zn", "Zn", "Zn", "Zn", "Zn", "Zn", "Zn", "Zn", "Zn", "Zn", "Zn"], "cartesian_positions_angstrom": [[-5.948, 2.469, -14.063], [-2.378, -0.91, -14.056], [-1.394, 3.872, -13.998], [-1.63, 6.303, -14.114], [-4.449, 4.501, -14.008], [-3.223, 1.781, -14.038], [-4.895, -0.996, -13.949], [-6.069, -3.495, -13.938], [-4.434, -2.716, -12.149], [-7.846, 2.706, -12.232], [-6.287, 0.132, -12.209], [-3.0, 5.345, -12.189], [-4.464, 2.77, -12.107], [-1.639, 2.326, -12.123], [-3.389, 0.173, -12.12], [-4.641, -2.692, -10.218], [-6.22, 0.009, -10.246], [-7.769, 2.686, -10.255], [-3.092, 5.382, -10.231], [-4.646, 2.703, -10.176], [-1.553, 2.665, -10.199], [-3.13, 0.005, -10.192], [-6.199, -3.596, -9.672], [-4.642, 4.495, -9.641], [-4.677, -0.898, -9.66], [-1.547, 4.473, -9.678], [-1.558, -0.892, -9.68], [-6.217, 1.8, -9.673], [-3.106, 1.79, -9.614], [-6.205, -3.59, -7.76], [-4.654, 4.49, -7.741], [-4.668, -0.898, -7.752], [-1.55, 4.481, -7.764], [-1.554, -0.895, -7.764], [-6.214, 1.795, -7.761], [-3.106, 1.792, -7.724], [-3.098, 5.383, -7.173], [-6.216, 0.002, -7.173], [-6.214, -5.38, -7.175], [-4.659, -2.689, -7.168], [-3.109, -0.006, -7.17], [-1.546, 2.69, -7.171], [-4.663, 2.692, -7.167], [-4.659, -2.689, -5.265], [-6.213, 0.002, -5.268], [-3.106, -0.003, -5.266], [-4.661, 2.691, -5.264], [-0.002, -0.0, -5.269], [-1.55, 2.69, -5.266], [-3.102, 5.38, -5.268], [-6.211, -3.587, -4.684], [-1.552, 4.483, -4.684], [-4.66, -0.896, -4.684], [-6.213, 1.794, -4.684], [-1.553, -0.897, -4.684], [-3.106, 1.793, -4.688], [-4.658, 4.484, -4.685], [-6.212, -3.586, -2.781], [-1.553, 4.483, -2.781], [-4.659, -0.897, -2.781], [-6.212, 1.793, -2.781], [-1.553, -0.897, -2.781], [-3.106, 1.793, -2.781], [-4.659, 4.483, -2.781], [-4.659, -2.69, -2.193], [-6.212, 0.0, -2.193], [-3.106, 0.0, -2.193], [-4.659, 2.69, -2.193], [0.0, 0.0, -2.193], [-1.553, 2.69, -2.193], [-3.106, 5.38, -2.193], [-4.659, -2.69, -0.294], [-6.212, 0.0, -0.294], [-3.106, 0.0, -0.294], [-4.659, 2.69, -0.294], [0.0, 0.0, -0.294], [-1.553, 2.69, -0.294], [-3.106, 5.38, -0.294], [-6.212, -3.586, 0.294], [-1.553, 4.483, 0.294], [-4.659, -0.897, 0.294], [-6.212, 1.793, 0.294], [-1.553, -0.897, 0.294], [-3.106, 1.793, 0.294], [-4.659, 4.483, 0.294], [-6.212, -3.586, 2.193], [-1.553, 4.483, 2.193], [-4.659, -0.897, 2.193], [-6.212, 1.793, 2.193], [-1.553, -0.897, 2.193], [-3.106, 1.793, 2.193], [-4.659, 4.483, 2.193], [-4.659, -2.69, 2.781], [-6.212, 0.0, 2.781], [-3.106, 0.0, 2.781], [-4.659, 2.69, 2.781], [0.0, 0.0, 2.781], [-1.553, 2.69, 2.781], [-3.106, 5.38, 2.781], [-4.661, -2.69, 4.686], [-6.214, 0.002, 4.686], [-3.108, 0.0, 4.686], [-4.663, 2.689, 4.685], [-0.001, -0.0, 4.686], [-1.555, 2.69, 4.686], [-3.108, 5.381, 4.685], [-6.214, -3.587, 5.266], [-1.555, 4.485, 5.266], [-4.662, -0.896, 5.267], [-6.214, 1.794, 5.272], [-1.555, -0.895, 5.267], [-3.11, 1.794, 5.266], [-4.66, 4.482, 5.267], [-3.113, 1.795, 7.17], [-6.215, -3.587, 7.17], [-1.557, 4.486, 7.17], [-4.661, 4.48, 7.171], [-1.556, -0.892, 7.173], [-4.666, -0.895, 7.171], [-6.217, 1.795, 7.184], [-1.557, 2.691, 7.744], [-3.111, 5.383, 7.752], [-3.113, 0.002, 7.751], [-4.66, -2.69, 7.75], [-4.661, 2.69, 7.763], [-0.006, 0.004, 7.763], [-6.218, -0.002, 7.759], [-1.559, 2.692, 9.644], [-3.112, 5.391, 9.651], [-3.12, 0.004, 9.651], [-4.656, -2.693, 9.647], [-4.662, 2.688, 9.682], [-1.562, 8.08, 9.683], [-6.224, -0.005, 9.675], [-1.578, 4.479, 10.27], [-6.222, 1.791, 10.273], [-6.214, -3.562, 10.266], [-4.667, -0.908, 10.275], [-3.099, 1.792, 10.267], [-1.576, -0.885, 10.274], [-4.654, 4.493, 10.282], [-2.583, 3.845, 12.711], [-7.144, 2.936, 12.763], [-6.84, 0.275, 12.722], [-4.647, 1.912, 12.763], [-2.091, 1.12, 12.744], [-6.147, -2.511, 12.737], [-3.164, 6.625, 12.823], [-5.074, 4.682, 12.821], [-4.227, -0.732, 12.81], [-3.09, 2.356, 14.952], [-1.0, 4.109, 14.946], [-0.544, 1.415, 14.935], [-5.188, 0.517, 14.966], [-1.538, 6.851, 14.963], [-5.644, 3.221, 14.953], [-3.552, 5.049, 14.95], [-2.636, -0.334, 14.957], [-4.643, -2.219, 14.944], [-2.055, 1.122, 17.096], [-4.114, -0.672, 17.113], [-3.091, 6.491, 17.124], [-6.19, -2.462, 17.094], [-5.16, 4.703, 17.131], [-2.588, 3.821, 17.093], [-7.237, 2.923, 17.117], [-4.678, 2.044, 17.127], [-6.7, 0.23, 17.114], [-3.047, 2.354, 19.182], [-5.205, 0.603, 19.249], [-2.61, -0.335, 19.24], [-1.007, 4.087, 19.206], [-4.659, -2.128, 19.297], [-3.552, 4.993, 19.354], [-0.455, 1.39, 19.233], [-5.694, 3.221, 19.352], [-1.558, 6.722, 19.258]]}}, {"contact_face": "(10-10)", "contact_strains_percent": [2.3, -2.6], "area_angstrom2": 25.1, "formula": "Al27N27Zn23", "electron_barrier_eV": 2.02, "hole_barrier_eV": 3.59, "interface_energy_J_per_m2": 1.7, "rough_electron_barrier_at_the_opposite_face_eV": 2.9, "k_mesh": [6, 6, 1], "largest_force_eV_per_angstrom": 0.036, "relaxation_settled": true, "thickest_mixed_layer_angstrom": 0.0, "contact_atoms": 23, "contact_atoms_over_3.6_angstrom_from_the_semiconductors": 16, "structure_from_the_learned_potential": {"lattice_angstrom": [[0.0, 5.38, 0.0], [-4.659, -2.69, 0.0], [-1.539, -0.92, 35.964]], "species": ["Zn", "Zn", "Zn", "Zn", "Zn", "Zn", "Zn", "N", "N", "N", "Al", "Al", "Al", "N", "N", "N", "Al", "Al", "Al", "N", "N", "N", "Al", "Al", "Al", "N", "N", "N", "Al", "Al", "Al", "N", "N", "N", "Al", "Al", "Al", "N", "N", "N", "Al", "Al", "Al", "N", "N", "N", "Al", "Al", "Al", "N", "N", "N", "Al", "Al", "Al", "N", "N", "N", "Al", "Al", "Al", "Zn", "Zn", "Zn", "Zn", "Zn", "Zn", "Zn", "Zn", "Zn", "Zn", "Zn", "Zn", "Zn", "Zn", "Zn", "Zn"], "cartesian_positions_angstrom": [[-1.556, 2.707, -14.535], [-1.57, 0.012, -14.223], [-3.881, -1.323, -14.224], [-3.874, 1.342, -14.222], [-1.553, 2.677, -12.176], [-0.006, 0.002, -12.191], [-3.108, -0.002, -12.175], [-1.553, 2.686, -10.252], [-3.107, -0.003, -10.242], [-4.66, -2.693, -10.249], [-3.109, 1.79, -9.66], [-1.553, 4.481, -9.66], [0.0, 1.788, -9.659], [-3.105, 1.792, -7.776], [-1.552, 4.481, -7.776], [-0.001, 1.792, -7.775], [-3.106, -0.002, -7.17], [-4.659, 2.688, -7.168], [-1.553, 2.689, -7.167], [-3.106, -0.002, -5.278], [0.001, -0.001, -5.278], [-1.554, 2.689, -5.276], [-0.001, 1.792, -4.677], [-1.553, 4.483, -4.677], [-3.106, 1.791, -4.677], [0.0, 1.793, -2.781], [-1.553, 4.483, -2.781], [-3.106, 1.793, -2.781], [-3.106, 0.0, -2.193], [0.0, 0.0, -2.193], [-1.553, 2.69, -2.193], [-3.106, 0.0, -0.294], [0.0, 0.0, -0.294], [-1.553, 2.69, -0.294], [0.0, 1.793, 0.294], [-1.553, 4.483, 0.294], [-3.106, 1.793, 0.294], [0.0, 1.793, 2.193], [-1.553, 4.483, 2.193], [-3.106, 1.793, 2.193], [-3.106, 0.0, 2.781], [0.0, 0.0, 2.781], [-1.553, 2.69, 2.781], [-3.106, 0.0, 4.692], [-0.0, 0.0, 4.692], [-1.553, 2.69, 4.692], [-0.0, 1.794, 5.258], [-1.553, 4.484, 5.258], [-3.106, 1.794, 5.259], [0.0, 1.795, 7.178], [-3.106, 1.794, 7.181], [-1.552, -0.895, 7.178], [-3.105, 0.001, 7.732], [-0.0, 0.002, 7.733], [-1.552, 2.692, 7.733], [-3.105, 0.0, 9.663], [-0.001, 0.002, 9.665], [-1.553, 2.691, 9.664], [-1.553, -0.897, 10.246], [0.0, 1.795, 10.244], [-3.107, 1.794, 10.243], [-0.719, 3.148, 12.706], [-0.818, 0.484, 12.708], [-3.117, -0.958, 12.709], [-3.107, 1.788, 12.877], [-3.87, 0.423, 15.007], [-3.888, -2.244, 15.009], [-1.532, 1.794, 15.008], [-1.543, 4.472, 15.019], [-3.094, 1.779, 17.206], [-3.087, -0.907, 17.231], [-0.77, 3.132, 17.231], [-0.766, 0.427, 17.232], [-3.885, 3.144, 19.409], [-3.89, 0.417, 19.412], [-1.546, 4.471, 19.498], [-1.523, 1.778, 19.409]]}, "structure_relaxed_in_r2scan": {"lattice_angstrom": [[0.0, 5.38, 0.0], [-4.659, -2.69, 0.0], [-1.576, -0.924, 35.981]], "species": ["Zn", "Zn", "Zn", "Zn", "Zn", "Zn", "Zn", "N", "N", "N", "Al", "Al", "Al", "N", "N", "N", "Al", "Al", "Al", "N", "N", "N", "Al", "Al", "Al", "N", "N", "N", "Al", "Al", "Al", "N", "N", "N", "Al", "Al", "Al", "N", "N", "N", "Al", "Al", "Al", "N", "N", "N", "Al", "Al", "Al", "N", "N", "N", "Al", "Al", "Al", "N", "N", "N", "Al", "Al", "Al", "Zn", "Zn", "Zn", "Zn", "Zn", "Zn", "Zn", "Zn", "Zn", "Zn", "Zn", "Zn", "Zn", "Zn", "Zn", "Zn"], "cartesian_positions_angstrom": [[-1.515, 2.704, -14.535], [-1.54, -0.001, -14.157], [-3.861, -1.327, -14.166], [-3.845, 1.356, -14.16], [-1.571, 2.675, -12.182], [0.021, 0.008, -12.16], [-3.102, -0.003, -12.156], [-1.556, 2.689, -10.237], [-3.108, 0.0, -10.209], [-4.661, -2.69, -10.206], [-3.108, 1.793, -9.661], [-1.554, 4.482, -9.663], [-0.003, 1.793, -9.662], [-3.105, 1.794, -7.754], [-1.555, 4.48, -7.755], [-0.004, 1.795, -7.755], [-3.107, -0.0, -7.174], [-4.661, 2.69, -7.174], [-1.554, 2.69, -7.168], [-3.107, -0.0, -5.268], [-0.001, 0.0, -5.269], [-1.554, 2.69, -5.265], [-0.001, 1.793, -4.684], [-1.554, 4.484, -4.684], [-3.107, 1.793, -4.684], [0.0, 1.793, -2.781], [-1.553, 4.483, -2.781], [-3.106, 1.793, -2.781], [-3.106, 0.0, -2.193], [0.0, 0.0, -2.193], [-1.553, 2.69, -2.193], [-3.106, 0.0, -0.294], [0.0, 0.0, -0.294], [-1.553, 2.69, -0.294], [0.0, 1.793, 0.294], [-1.553, 4.483, 0.294], [-3.106, 1.793, 0.294], [0.0, 1.793, 2.193], [-1.553, 4.483, 2.193], [-3.106, 1.793, 2.193], [-3.106, 0.0, 2.781], [0.0, 0.0, 2.781], [-1.553, 2.69, 2.781], [-3.106, 0.0, 4.684], [-0.0, 0.0, 4.684], [-1.554, 2.69, 4.684], [-0.0, 1.794, 5.267], [-1.553, 4.483, 5.267], [-3.106, 1.794, 5.268], [-0.0, 1.794, 7.17], [-3.106, 1.794, 7.173], [-1.554, -0.896, 7.172], [-3.107, 0.0, 7.754], [-0.001, 0.002, 7.755], [-1.552, 2.69, 7.754], [-3.107, -0.001, 9.662], [-0.003, 0.003, 9.663], [-1.552, 2.692, 9.662], [-1.555, -0.896, 10.262], [-0.001, 1.796, 10.277], [-3.108, 1.794, 10.285], [-0.712, 3.134, 12.73], [-0.805, 0.47, 12.728], [-3.102, -0.956, 12.735], [-3.101, 1.782, 12.826], [-3.856, 0.424, 15.0], [-3.885, -2.255, 15.011], [-1.536, 1.798, 15.004], [-1.538, 4.47, 15.087], [-3.094, 1.781, 17.247], [-3.085, -0.904, 17.259], [-0.775, 3.126, 17.252], [-0.761, 0.428, 17.243], [-3.884, 3.153, 19.457], [-3.886, 0.417, 19.444], [-1.542, 4.475, 19.567], [-1.511, 1.779, 19.451]]}}, {"contact_face": "(0001)", "contact_strains_percent": [2.3, 2.3], "area_angstrom2": 25.1, "formula": "Al27N27Zn23", "electron_barrier_eV": 2.14, "hole_barrier_eV": 3.47, "interface_energy_J_per_m2": 1.71, "rough_electron_barrier_at_the_opposite_face_eV": 3.05, "k_mesh": [6, 6, 1], "largest_force_eV_per_angstrom": 0.115, "relaxation_settled": true, "thickest_mixed_layer_angstrom": 0.0, "contact_atoms": 23, "contact_atoms_over_3.6_angstrom_from_the_semiconductors": 16, "structure_from_the_learned_potential": {"lattice_angstrom": [[0.0, 5.38, 0.0], [-4.659, -2.69, 0.0], [1.553, 1.78, 35.965]], "species": ["Zn", "Zn", "Zn", "Zn", "Zn", "Zn", "Zn", "N", "N", "N", "Al", "Al", "Al", "N", "N", "N", "Al", "Al", "Al", "N", "N", "N", "Al", "Al", "Al", "N", "N", "N", "Al", "Al", "Al", "N", "N", "N", "Al", "Al", "Al", "N", "N", "N", "Al", "Al", "Al", "N", "N", "N", "Al", "Al", "Al", "N", "N", "N", "Al", "Al", "Al", "N", "N", "N", "Al", "Al", "Al", "Zn", "Zn", "Zn", "Zn", "Zn", "Zn", "Zn", "Zn", "Zn", "Zn", "Zn", "Zn", "Zn", "Zn", "Zn", "Zn"], "cartesian_positions_angstrom": [[-1.543, 2.693, -14.544], [-3.868, -1.334, -14.22], [-1.563, 0.004, -14.214], [-3.867, 1.334, -14.221], [-0.002, -0.004, -12.188], [-1.558, 2.681, -12.181], [-3.107, -0.002, -12.173], [-1.553, 2.686, -10.254], [-0.001, 5.376, -10.248], [-3.106, -0.003, -10.241], [-3.109, 1.791, -9.66], [-1.552, -0.899, -9.661], [-4.658, -0.902, -9.661], [-3.104, 1.794, -7.776], [-1.554, 4.48, -7.776], [-0.001, 1.791, -7.776], [-3.106, -0.001, -7.17], [-1.552, 2.688, -7.166], [-4.659, 2.688, -7.169], [-3.106, -0.001, -5.279], [-0.0, -0.001, -5.278], [-1.553, 2.688, -5.276], [0.0, 1.792, -4.677], [-1.553, 4.482, -4.677], [-3.107, 1.792, -4.678], [0.0, 1.793, -2.781], [-1.553, 4.483, -2.781], [-3.106, 1.793, -2.781], [-3.106, 0.0, -2.193], [0.0, 0.0, -2.193], [-1.553, 2.69, -2.193], [-3.106, 0.0, -0.294], [0.0, 0.0, -0.294], [-1.553, 2.69, -0.294], [0.0, 1.793, 0.294], [-1.553, 4.483, 0.294], [-3.106, 1.793, 0.294], [0.0, 1.793, 2.193], [-1.553, 4.483, 2.193], [-3.106, 1.793, 2.193], [-3.106, 0.0, 2.781], [0.0, 0.0, 2.781], [-1.553, 2.69, 2.781], [-3.106, -0.0, 4.691], [0.0, 0.0, 4.692], [-1.553, 2.69, 4.691], [-0.0, 1.794, 5.259], [-1.553, 4.484, 5.259], [-3.106, 1.793, 5.259], [-1.552, -0.895, 7.179], [-3.106, 1.794, 7.179], [-4.659, -0.895, 7.18], [-3.106, 0.001, 7.734], [-1.553, 2.691, 7.734], [-4.658, -2.688, 7.733], [-3.106, 0.001, 9.665], [-1.554, 2.69, 9.666], [-0.001, 0.002, 9.665], [-1.554, -0.896, 10.243], [-3.108, 1.793, 10.244], [-0.0, 1.795, 10.249], [-2.272, 0.458, 12.704], [-0.017, 4.418, 12.694], [-2.375, 3.175, 12.71], [0.001, 1.788, 12.893], [-3.105, 1.78, 14.988], [-0.774, 0.423, 15.008], [-0.792, 3.133, 15.009], [-3.095, -0.898, 15.034], [-2.334, 0.428, 17.229], [0.008, 1.778, 17.232], [-2.33, 3.127, 17.228], [0.003, 4.47, 17.204], [-3.084, 1.78, 19.397], [-0.788, 3.104, 19.411], [-3.106, -0.91, 19.514], [-0.789, 0.456, 19.409]]}, "structure_relaxed_in_r2scan": {"lattice_angstrom": [[0.0, 5.38, 0.0], [-4.659, -2.69, 0.0], [1.678, 1.878, 36.012]], "species": ["Zn", "Zn", "Zn", "Zn", "Zn", "Zn", "Zn", "N", "N", "N", "Al", "Al", "Al", "N", "N", "N", "Al", "Al", "Al", "N", "N", "N", "Al", "Al", "Al", "N", "N", "N", "Al", "Al", "Al", "N", "N", "N", "Al", "Al", "Al", "N", "N", "N", "Al", "Al", "Al", "N", "N", "N", "Al", "Al", "Al", "N", "N", "N", "Al", "Al", "Al", "N", "N", "N", "Al", "Al", "Al", "Zn", "Zn", "Zn", "Zn", "Zn", "Zn", "Zn", "Zn", "Zn", "Zn", "Zn", "Zn", "Zn", "Zn", "Zn", "Zn"], "cartesian_positions_angstrom": [[-1.666, 2.534, -14.548], [-3.952, -1.424, -14.164], [-1.623, -0.129, -14.148], [-3.97, 1.236, -14.132], [-0.053, 0.038, -12.144], [-1.432, 2.838, -12.198], [-3.119, -0.116, -12.144], [-1.536, 2.707, -10.245], [0.01, 5.392, -10.193], [-3.095, 0.01, -10.2], [-3.09, 1.807, -9.675], [-1.542, -0.886, -9.652], [-4.651, -0.884, -9.656], [-3.093, 1.803, -7.759], [-1.546, 4.487, -7.747], [0.003, 1.804, -7.749], [-3.099, 0.01, -7.175], [-1.547, 2.697, -7.165], [-4.65, 2.697, -7.177], [-3.103, 0.005, -5.268], [0.005, 0.004, -5.269], [-1.55, 2.694, -5.262], [0.004, 1.796, -4.686], [-1.55, 4.488, -4.686], [-3.103, 1.796, -4.684], [0.0, 1.793, -2.781], [-1.553, 4.483, -2.781], [-3.106, 1.793, -2.781], [-3.106, 0.0, -2.193], [0.0, 0.0, -2.193], [-1.553, 2.69, -2.193], [-3.106, 0.0, -0.294], [0.0, 0.0, -0.294], [-1.553, 2.69, -0.294], [0.0, 1.793, 0.294], [-1.553, 4.483, 0.294], [-3.106, 1.793, 0.294], [0.0, 1.793, 2.193], [-1.553, 4.483, 2.193], [-3.106, 1.793, 2.193], [-3.106, 0.0, 2.781], [0.0, 0.0, 2.781], [-1.553, 2.69, 2.781], [-3.112, 0.001, 4.682], [-0.006, 0.001, 4.683], [-1.559, 2.691, 4.682], [-0.006, 1.795, 5.267], [-1.559, 4.484, 5.267], [-3.112, 1.794, 5.267], [-1.565, -0.894, 7.168], [-3.117, 1.796, 7.17], [-4.671, -0.893, 7.169], [-3.118, 0.002, 7.756], [-1.565, 2.693, 7.756], [-4.672, -2.687, 7.753], [-3.122, 0.003, 9.66], [-1.572, 2.694, 9.662], [-0.017, 0.004, 9.656], [-1.567, -0.891, 10.279], [-3.126, 1.795, 10.266], [-0.018, 1.797, 10.284], [-2.245, 0.424, 12.724], [0.026, 4.41, 12.711], [-2.341, 3.144, 12.72], [0.018, 1.766, 12.835], [-3.067, 1.76, 15.064], [-0.727, 0.402, 14.996], [-0.76, 3.109, 14.994], [-3.071, -0.911, 15.028], [-2.305, 0.404, 17.268], [0.045, 1.761, 17.273], [-2.297, 3.117, 17.249], [0.031, 4.465, 17.242], [-3.041, 1.764, 19.476], [-0.755, 3.098, 19.43], [-3.078, -0.924, 19.616], [-0.764, 0.452, 19.494]]}}], "notes_on_the_results": {"notes": ["in cell 2 the thin contact has sheared, changed its structure or lost its order, as most atoms in its middle have left its crystal's sites, and the interface energy includes what that gained", "the learned potential has this contact's own cell up to 12% from r²SCAN's, so its choice of cells, and the strain energy that the interface energy rests on, are less sure"]}, "run_times": ["structure search with the learned potential PET-MAD, 3 runs (77 to 177 atoms): 554 to 2,261 s each on 16 vCPUs (AMD EPYC).", "r²SCAN relaxation in our DFT code, 3 runs (77 to 177 atoms): 135 to 163 s each on 16 vCPUs (AMD EPYC).", "r²SCAN single point in our DFT code (177 atoms): 570 s on 16 vCPUs (AMD EPYC).", "r²SCAN single point in our DFT code, 2 runs (77 atoms): 54 to 77 s each on 16 vCPUs (AMD EPYC)."]}